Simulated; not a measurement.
{"formula": "La2NiO4", "space_group": "I4/mmm", "property": "core-level binding energy in X-ray photoemission", "of": {"line": "O 1s"}, "method": {"name": "HSE06 without the valence electrons' spin–orbit coupling, with a core electron taken out of one atom in a supercell of 56 atoms, and the valence electrons relaxed (ΔSCF)", "program": "dft", "known_error": "In our tests without moments, this calculation in HSE06 missed 25 measured lines of B to Ti by 0.45 eV on average, mostly on the low side."}, "notes": ["The spins were started in the crystal's antiferromagnetic order, but without its U.", "Counted from the valence band's top, an energy tells as much of that top as of the atom's charge, and a spectrum that is counted from the Fermi level would lie higher.", "The sites of O are numbered as the structure lists them, and a value without a site is the mean over its atoms.", "The energies are the calculation's own, with no measured line to set their scale. In the supercell, the DFT code's search for a lower state of the electrons was off. Satellites, vibrations and surfaces are left out.", "The remaining notes are on the crystal's structure and ground state.", "A measured crystal that otherwise matches it is reported with a distortion to a lower symmetry, which the calculated one lacks.", "A real form can lie above another if it is made at high pressure or temperature. DFT can also misrank two forms, as r²SCAN puts rutile above anatase, and hcp Co above bcc.", "In our tests on oxides of divalent Mn or Ni, the gap in r²SCAN with a U was mostly too narrow, by up to 1.8 eV.", "r²SCAN+U can choose the wrong magnetic order, or give one to a crystal that really has none."], "caution": "The crystal's structure or ground state is in some doubt; see the notes after the results.", "values": {"binding_energy_from_the_valence_band_top_eV": 527.4, "binding_energy_from_the_valence_band_top_by_site_eV": {"O1": 527.49, "O2": 527.31}, "counted_from": "the valence band's top"}, "structure": {"cell": {"a": 3.887, "c": 12.508}, "sites": [["La", "4e", 0, 0, 0.3637], ["Ni", "2a", 0, 0, 0], ["O", "4c", 0, 0.5, 0], ["O", "4e", 0, 0, 0.1775]], "relaxed_in": "r²SCAN+U (U = 2.4 eV on Ni)", "starting_structure": "a calculated one from the Materials Project"}, "ground_state": {"method": "r²SCAN+U", "program": "dft", "energy_above_hull_meV_per_atom": 16, "magnetic_order": "antiferromagnetic"}, "notes_on_the_results": {"notes": ["The same calculation in plain r²SCAN gives a mean of 529.27 eV. Part of that difference is the core's own, and alike in all of the element's crystals.", "The hole leaves the supercell charged. The DFT code adds 0.41 eV for its periodic images, with the electrons' permittivity of 5.3 to 5.8 that it gives in PBEsol+U.", "The remaining notes are on the crystal's structure and ground state.", "Another structure of this formula, a measured one (COD 1006044) in space group Cmce, lies 6 meV per atom below the crystal."]}, "run_times": {"this_property": ["HSE06 single point (14 atoms, 48 k-points, spin-polarised): 26 s on 16 vCPUs (AMD EPYC).", "PBEsol+U DFPT permittivity and Born charges with their ground state (14 atoms, 120 k-points, further k-points of its own for the field's response, spin-polarised): 34 s on 16 vCPUs (AMD EPYC).", "pydefect, image-charge correction: 2 s on 4 vCPUs (Intel Xeon).", "HSE06 ΔSCF core-level binding energy from a ground state and a core-hole run, 2 runs (56 atoms, 12 k-points, spin-polarised): 32 to 79 min each on 32 vCPUs (AMD EPYC).", "r²SCAN+U single point (14 atoms, 48 k-points, spin-polarised): 12 s on 4 vCPUs (AMD EPYC).", "r²SCAN single point (14 atoms, 48 k-points, spin-polarised): 14 s on 4 vCPUs (AMD EPYC).", "r²SCAN ΔSCF core-level binding energy from a ground state and a core-hole run, 2 runs (56 atoms, 12 k-points, spin-polarised): 2.5 to 3.2 min each on 16 vCPUs (AMD EPYC).", "Together these used 61 vCPU-hours."]}}